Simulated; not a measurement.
{"formula": "Mo2Co5Rh", "space_group": "Amm2", "property": "magnetic moments under pressure", "method": {"name": "r²SCAN, from cells of slightly less and more volume with the shape and atoms relaxed, at 0 K", "program": "dft", "known_error": "In our tests of r²SCAN on three strongly magnetic metals, the net moment's fall with pressure was within 12% of the measured one in two of them, but three times too small in YFe₂, and in 29 crystals whose d ln m/d ln V was 1 or more, another meta-GGA found no magnetic order in half, and typically differed by a factor of two in the rest."}, "notes": ["The remaining notes are on the crystal's structure and ground state.", "r²SCAN puts the magnetic metals Cr, Fe and Co too low in energy beside many of their compounds, so one that has been made can seem unstable, most of all where that element is among its competing phases.", "r²SCAN can give a metal moments that are too large, or that the real one lacks, and can choose the wrong order."], "values": {"log_moment_slope_with_log_volume": 2.38, "hydrostatic_bulk_modulus_GPa": 231}, "structure": {"cell": {"a": 4.174, "b": 5.228, "c": 8.829}, "sites": [["Mo", "2a", 0, 0, 0], ["Mo", "2b", 0.5, 0, 0.3286], ["Co", "2a", 0, 0, 0.4999], ["Co", "4d", 0, 0.2474, 0.2413], ["Co", "4e", 0.5, 0.2454, 0.5798], ["Rh", "2b", 0.5, 0, 0.8232]], "relaxed_in": "r²SCAN", "starting_structure": "a calculated one from the Open Quantum Materials Database"}, "ground_state": {"method": "r²SCAN", "program": "dft", "energy_above_hull_meV_per_atom": 105, "magnetic_order": "antiferromagnetic"}, "notes_on_the_results": {"notes": ["With 2% less and more volume (steps of 0.02 in ln V), and the shape and atoms relaxed, in the same magnetic order, the pressure changes by +4.84 and −4.41 GPa, which is a bulk modulus of 231 GPa. Each 1% of volume changes a by 0.35%, b by 0.37% and c by 0.28%.", "The integral of the spin density's size, which is 0.99 μB per atom, changes by −4.89% when squeezed and by +4.63% when stretched, so d ln m/d ln V is 2.38."]}, "run_times": {"this_property": ["r²SCAN relaxation in a fixed cell, 8 runs (16 atoms, 448 k-points, spin-polarised): from 29 s (2 steps) to 1.7 min (3 steps) on 16 vCPUs, summing to 7.4 min."]}}